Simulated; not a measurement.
{"formula": "Be(H2PO2)2", "space_group": "P4_12_12", "property": "Seebeck coefficient against doping and temperature", "of": {"carriers": "electrons"}, "method": {"name": "Boltzmann equation at a constant relaxation time, on HSE06's bands with spin–orbit coupling, as our own script fitted them to its levels and r²SCAN's", "program": "The DFT code and BoltzTraP2 26.3.1", "known_error": "In our only tests with gaps over 1 eV in r²SCAN, on three oxides and TiCoSb, whose gaps reach 2.2 eV, it fell short of all 14 measured coefficients, typically by a third. Our checks add no k-points between the lines that a note describes, so a value can occasionally be off by several times what they show, above all where many bands cross near an edge, as in a supercell."}, "notes": ["Each mass is that of one parabolic band with as many electrons and the same conductivity or Seebeck coefficient.", "The values without an axis are for grains of all orientations side by side.", "While one sign of carrier conducts, the coefficient depends on how the relaxation time changes with energy, and not on its length. The second set of values has scattering in proportion to the density of states, which in doped crystals missed measurements by more, nearly always falling short, and sometimes had the wrong sign.", "Doping only moves the Fermi level in the static crystal's bands, which is crude at 10²¹ per cm³. Phonon drag and polarons are left out, and whether the crystal can be so doped or so heated isn't calculated.", "The remaining notes are on the crystal's structure and ground state.", "The gap in r²SCAN+rVV10 is typically 20 to 30% too narrow, by our tests."], "caution": "Some of these results are doubtful; see the notes after them.", "values": {"net_doping_per_cm3": [1e+18, 1e+19, 1e+20, 1e+21], "seebeck_coefficient_microvolt_per_K": {"300 K": [-622, -425, -238, -105], "600 K": [-747, -549, -353, -171], "900 K": [-800, -601, -403, -210]}, "seebeck_coefficient_with_scattering_by_density_of_states_microvolt_per_K": {"300 K": [-547, -349, -157, 4], "600 K": [-660, -462, -265, -81], "900 K": [-726, -528, -330, -141]}, "seebeck_coefficient_by_axis_microvolt_per_K": {"a": {"300 K": [-616, -419, -232, -103], "600 K": [-744, -546, -350, -170], "900 K": [-798, -600, -402, -210]}, "c": {"300 K": [null, null, null, null], "600 K": [null, null, null, null], "900 K": [null, null, null, null]}}, "conductivity_over_relaxation_time_1e18_per_ohm_m_s": {"300 K": [0.0091, 0.09, 0.84, 5.3], "600 K": [0.0044, 0.044, 0.42, 3.4], "900 K": [0.0029, 0.029, 0.28, 2.5]}, "conductivity_over_relaxation_time_by_axis_1e18_per_ohm_m_s": {"a": {"300 K": [0.01, 0.1, 0.93, 5.6], "600 K": [0.0047, 0.047, 0.45, 3.6], "900 K": [0.003, 0.03, 0.3, 2.6]}, "c": {"300 K": [null, null, null, null], "600 K": [null, null, null, null], "900 K": [null, null, null, null]}}, "fermi_level_above_the_conduction_band_bottom_eV": {"300 K": [-0.12, -0.06, 0.0, 0.08], "600 K": [-0.33, -0.21, -0.09, 0.04], "900 K": [-0.57, -0.39, -0.21, -0.02]}, "conductivity_mass_in_electron_masses": {"300 K": [3.1, 3.1, 3.4, 5.3], "600 K": [6.4, 6.5, 6.6, 8.3], "900 K": [9.8, 9.9, 10, 11]}, "seebeck_mass_in_electron_masses": {"300 K": [2.7, 2.7, 2.9, 3.8], "600 K": [3.6, 3.6, 3.6, 3.7], "900 K": [3.6, 3.6, 3.6, 3.5]}, "highest_power_factor_over_relaxation_time_1e10_W_per_m_K2_s": {"300 K": 6.2, "600 K": 10, "900 K": 11}, "doping_at_that_power_factor_per_cm3": {"300 K": 5e+20, "600 K": 9e+20, "900 K": 1e+21}, "seebeck_coefficient_at_that_power_factor_microvolt_per_K": {"300 K": -136, "600 K": -180, "900 K": -210}, "gap_of_these_bands_eV": 7.52}, "structure": {"cell": {"a": 4.998, "c": 19.024}, "sites": [["Be", "4a", 0.01, 0.01, 0], ["H", "8b", 0.0075, 0.1623, 0.1851], ["H", "8b", 0.018, 0.4378, 0.3543], ["P", "8b", 0.0036, 0.4411, 0.1752], ["O", "8b", 0.0565, 0.2197, 0.9362], ["O", "8b", 0.0617, 0.7113, 0.9715]], "relaxed_in": "r²SCAN+rVV10", "starting_structure": "a measured one from the Crystallography Open Database"}, "ground_state": {"method": "r²SCAN+rVV10", "program": "dft", "energy_above_hull_meV_per_atom": 32, "magnetic_order": "none"}, "notes_on_the_results": {"notes": ["The bands are r²SCAN's, corrected by a fit to HSE06's own levels at 36 k-points. Near the edges the fit misses a point that is left out of it by about 3 meV, on average.", "The bands have a gap of 7.52 eV, against a gap of 6.50 eV in r²SCAN with spin–orbit coupling.", "The sums count the calculated bands' states within 1.2 eV of the band edges, with BoltzTraP2's limit on the Fermi function's argument (fd._FD_XMAX) set to 60. For the second set, our script finds the mean squared velocity at each energy in bins of 0.005 meV, on up to eight randomly shifted k-meshes.", "BoltzTraP2 interpolated the bands from 324 k-points that symmetry leaves distinct, and misses further points near the edges by about 2 meV. The crystal's lattice planes lie up to 19.0 Å apart, so each k-point near a band edge was put on a line of 16 across the zone, at right angles to those planes. As a check, the sums were repeated with lines of half as many, and with a Fourier series that is smoother from one line to the next, each time with other random shifts. That changes the given tables of Seebeck coefficients and conductivities by 3% or less, with a coefficient's size taken as at least 86 μV/K and at most 500. Any that it changes by over 5%, or doesn't give, is null, as is an axis's coefficient wherever its conductivity is. So is any mass or power factor that rests on one, or itself changes by over 10%, or whose best doping isn't settled.", "The highest power factor is sought among the dopings of 10¹⁷ to 10²¹ per cm³ that give the coefficient the carriers' own sign, and leave the Fermi level within 0.5 eV of the gap. At 900 K it is still rising at one of those limits.", "The remaining notes are on the crystal's structure and ground state.", "Its volume ends 6% smaller than in the measured structure from which it began. The calculation leaves out thermal and zero-point expansion."]}, "run_times": {"this_property": ["r²SCAN single point (44 atoms, 32 k-points): 18 s on 4 vCPUs (AMD EPYC).", "r²SCAN single point (44 atoms, 98 k-points): 16 s on 16 vCPUs (AMD EPYC).", "r²SCAN single point with band energies (44 atoms, 32 k-points, bands at 26 k-points): 21 s on 16 vCPUs (AMD EPYC).", "r²SCAN single point with band energies (44 atoms, 32 k-points, bands at 3 k-points): 21 s on 4 vCPUs (AMD EPYC).", "r²SCAN+SOC single point with band energies, 4 runs (44 atoms, 32 k-points): from 28 s (bands at 6 k-points) to 2.0 min (bands at 70 k-points) on 16 vCPUs (Intel Xeon), summing to 5.0 min.", "Gaussian-process model of a hybrid's correction to the bands, 3 runs: 1 to 2 s each on 4 vCPUs (Intel Xeon), summing to 5 s.", "HSE06+SOC single point with band energies, 4 runs (44 atoms, 16 k-points, light settings): from 3.1 min to 6.1 min (both of those: bands at 6 k-points) on 32 vCPUs (Intel Xeon), summing to 19 min.", "r²SCAN+SOC single point with band energies, 5 runs (44 atoms, 32 k-points): from 2.6 min to 7.5 min (both of those: bands at 70 k-points) on 16 vCPUs (Intel Xeon), summing to 24 min.", "BoltzTraP2, band interpolation and Boltzmann transport, 3 runs (44 atoms, 50 bands): from 36 s (180 irreducible k-points) to 82 s (324 irreducible k-points) on 4 vCPUs (AMD EPYC), summing to 3.1 min.", "Together these used 18 vCPU-hours."]}}